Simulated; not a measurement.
{"formula": "Ru2Si3", "space_group": "Pbcn", "property": "point defect", "of": {"defect": "P on Si's site", "site": ["Si", "8d", 0.0739, 0.2062, 0.9428]}, "method": {"name": "r²SCAN supercell at one k-point, searched from several starting structures in PBEsol, corrected for its size, and set against HSE06's band edges, with the energies of the states that are stable or nearly so from a larger supercell of 160 atoms", "program": "VASP 6.6.1, with our DFT code for the band edges and the permittivity, and pydefect 0.10.1 for the correction", "known_error": "Twenty donors' levels were 0.15 eV from measured ones on average, but the seven deeper than 0.1 eV were 0.4 off and the worst 1.4; formation energies were 0.5 eV off for Schottky and Frenkel pairs, nearly all in halides, and a like calculation of neutral oxygen vacancies was 0.8 eV off; those tests had no larger supercell."}, "notes": ["Only the nearest neighbours are listed, so longer bonds may be left out. An element's sites are numbered in the order in which the structure lists them.", "The remaining notes are on the crystal's structure and ground state.", "In an intermetallic compound, boride, carbide or silicide of a transition metal, the gap in r²SCAN can be too wide as well as too narrow."], "caution": "Some of these results are doubtful; see the notes after them.", "structure": {"cell": {"a": 11.084, "b": 8.946, "c": 5.536}, "sites": [["Ru", "4c", 0, 0.0399, 0.25], ["Ru", "4c", 0, 0.5761, 0.25], ["Ru", "8d", 0.2456, 0.1877, 0.2372], ["Si", "8d", 0.0739, 0.2062, 0.9428], ["Si", "8d", 0.1328, 0.3972, 0.3964], ["Si", "8d", 0.1792, 0.0631, 0.5869]], "relaxed_in": "r²SCAN", "starting_structure": "a calculated one from the Materials Project"}, "values": {"host_band_gap_eV": 1.09, "stable_charges": [1, 0], "further_charges_may_be_stable": true, "transition_levels": [{"charges": "+1/0", "above_valence_band_eV": 1.09, "below_conduction_band_eV": 0.01, "kind": "shallow donor"}], "formation_energy_with_fermi_level_at_valence_band_top_eV": {"+1": -0.14, "0": 0.94}, "formation_energy_with_fermi_level_in_mid_gap_eV": 0.4, "growth_for_these_energies": {"favours_the_defect": "most", "chemical_potentials_from_elements_at_0_K_eV": {"P": -0.61, "Si": -0.48}, "in_equilibrium_with": ["solid RuSi from the Materials Project", "solid RuP₂ from the Materials Project"]}}, "ground_state": {"method": "r²SCAN", "program": "our DFT code", "energy_above_hull_meV_per_atom": 0, "magnetic_order": "none"}, "notes_on_the_results": {"notes": ["Charges from +1 to −1 were calculated, in a supercell of 80 atoms whose images lie 10.5 Å apart. There, at one mean-value k-point, away from Γ, VASP relaxed 47 defect structures with PBEsol, and then, with r²SCAN, the best at each charge that the defect held. A relaxation stops, often at its first step in the second functional, once it is predicted to gain under 4 meV more in the first or 8 meV in the second, and that gain is counted. One that runs out of steps may have up to 50 meV left. The size correction (after Kumagai and Oba) uses a static permittivity of 45 to 81 by axis. Each of three sites of Si had its own search through the charges. The numbers here are for the site Si1, on which the defect costs least in r²SCAN, to within 0.05 eV, at a charge of +1.", "Aligned by the mean electrostatic potential, HSE06's valence-band top lies 0.25 eV below r²SCAN's, and its conduction-band bottom 0.15 eV above r²SCAN's, whose gap is 0.69 eV with the supercell's settings. Unless it is said below, a deep level stays put while those edges move, so its depth changes by that edge's shift.", "With r²SCAN, VASP also relaxed the states that are stable or nearly so in a larger supercell, of 160 atoms whose images lie 14.2 Å apart, and corrected them likewise. That changed their energies by +0.01 eV at +1. The results include those changes, while the structures and any other state's energy are the first cell's. Counting from the valence-band top, the first cell alone gave (+1/0) shallow, under 0.01 eV from the conduction-band bottom by a hydrogen-like model.", "The level (+1/0) is shallow: no deeper state of its electron was found by a search that began in PBEsol, and a hydrogen-like model with a calculated band mass of 1.2 free-electron masses binds it by under 0.01 eV.", "At a charge of +1, it has 5 Ru at 2.33 to 2.50 Å and 3 Si at 2.60 to 2.80 Å, where Si had 5 Ru at 2.37 to 2.58 Å and 3 Si at 2.62 to 2.79 Å.", "This method can miss carriers that trap themselves on low-spin Co in its oxides, so it may miss one on Ru here, and a shallow level may in truth be deep. At a charge of −1 the extra electrons spread widely from each of the search's usual starting structures that settled in PBEsol, whose conduction band lies too low. So four distorted starting structures were relaxed again at a k-point where that band lies 0.16 eV higher. None gave a settled structure with those electrons localised in the gap. A DX centre isn't ruled out.", "The levels on the other sites are only for information, and are from r²SCAN's energies in the first supercell, counted from HSE06's valence-band top. On Si2 it costs as much in mid-gap, and has (+1/0) shallow, under 0.01 eV from the conduction-band bottom by a hydrogen-like model. On Si3 it costs 0.17 eV more in mid-gap, and has (+1/0) shallow, under 0.01 eV from the conduction-band bottom by a hydrogen-like model.", "With the Fermi level less than 0.14 eV above the valence-band top its energy is below zero, so it would form until it had pushed the Fermi level back.", "The remaining notes are on the crystal's structure and ground state.", "Learned potentials relaxed some other structures of this formula and put them higher, and DFT didn't calculate them, so one may still be lower."]}, "run_times": {"this_property": ["Our DFT code, r²SCAN single point (40 atoms, 16 k-points): 28 s on 4 vCPUs (AMD EPYC).", "Our DFT code, HSE06 single point with band energies (40 atoms, 45 k-points, bands at 4 k-points): 5.8 min on 32 vCPUs (AMD EPYC).", "Our DFT code, r²SCAN single point with band energies (40 atoms, 32 k-points, bands at 4 k-points): 14 s on 16 vCPUs (AMD EPYC).", "Our DFT code, r²SCAN DFPT Γ-point phonons, permittivity and Born charges with their ground state (40 atoms, 90 k-points, further k-points of its own for the field's response): 9.1 min on 16 vCPUs (AMD EPYC).", "pydefect, finite-size charge corrections, 49 runs: 2 to 3 s each on 4 vCPUs, summing to 1.8 min.", "Its runs, timed or not, include those on the perfect crystal, and any on an element, but not those behind its hull of competing phases."]}}